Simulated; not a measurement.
{"formula": "UCoB4", "space_group": "Pbam", "property": "orbital make-up of the electronic states", "method": {"name": "r²SCAN, with Löwdin's projections of the states", "program": "our DFT code", "known_error": "In our tests on 61 crystals, our DFT code and VASP agreed within 0.05 eV on a centre and 1 point on a share nine times in ten, but another choice of orbitals often changes a share by 10 to 60% of itself, and typically moves a centre by 0.1 eV, or by 0.3 for an early metal's d and 0.7 for a metal's p."}, "notes": ["Our DFT code projects the states on free atoms' orbitals, made orthogonal by Löwdin's method, and our own script averages over energy, so counts and shares are approximate.", "A shell's centre is the mean energy of the middle 80% of its filled states, over all its element's atoms, and its marks are the means around their 10% and 90% points. Its count includes its share of the bonds, so a formally empty shell has one too.", "Energies are from the Fermi level, and states are counted down to −12 eV, or −17 for U 6d and B 2p. A shell may have gaps between its marks, so its centre is a mean and needn't be a level. Weight in a distant band can pull a mark far out, and the centre too.", "In reality the 5f states of U are much changed by spin–orbit coupling and by correlation, which are left out, so their figures are only a rough guide.", "Densities of states are of both spins, and are converged to about 5%, except beside narrow peaks and in dips. Those at the Fermi level are averaged over about 0.1 eV, so beside a steep edge they take in its tail.", "The rest of the states lies in shells that aren't named, such as most elements' outer s, or in no orbital, as between the atoms. Most metals' empty p shells aren't projected on, so their neighbours' counts and shares take in part of that weight.", "The d shell of U is wide enough to take in part of the neighbours' states, so its weight in the filled states and at the Fermi level can be too high.", "The remaining notes are on the crystal's structure and ground state.", "A partly filled 5f shell has several states in r²SCAN, and a calculation can end in one that is up to 0.1 eV per atom above the lowest, with another gap and another ranking of the magnetic orders. In our tests, r²SCAN's volumes for metals with moments on uranium ran from 4% too small to 7% too large.", "DFT can miss strong correlation in the 5f bands of uranium, so the real states at the Fermi level may be quite different.", "r²SCAN can give a metal moments that are too large, or that the real one lacks, and can choose the wrong order."], "caution": "The crystal's structure or ground state is in some doubt; see the notes after the results.", "structure": {"cell": {"a": 5.909, "b": 11.428, "c": 3.428}, "sites": [["U", "4g", 0.1283, 0.1501, 0], ["Co", "4g", 0.1323, 0.4112, 0], ["B", "4h", 0.0251, 0.6909, 0.5], ["B", "4h", 0.113, 0.5456, 0.5], ["B", "4h", 0.1351, 0.9661, 0.5], ["B", "4h", 0.2153, 0.8139, 0.5]], "relaxed_in": "r²SCAN", "starting_structure": "a calculated one from the Materials Project"}, "values": {"filled_shells": {"U 6d": {"electrons_per_atom": 2.7, "centre_eV": -4.71, "lower_mark_eV": -10.3, "upper_mark_eV": -1.1}, "U 5f": {"electrons_per_atom": 2.8, "centre_eV": -1.17, "lower_mark_eV": -4.1, "upper_mark_eV": -0.2}, "Co 3d": {"electrons_per_atom": 7.6, "centre_eV": -2.74, "lower_mark_eV": -5.1, "upper_mark_eV": -1.1}, "B 2p": {"electrons_per_atom": 2.4, "centre_eV": -4.73, "lower_mark_eV": -9.6, "upper_mark_eV": -1.8}}, "states_at_the_fermi_level_per_eV_per_atom": 0.36, "mean_states_per_eV_per_atom_in_ranges_from_the_fermi_level": {"−1.5 to 0 eV": 0.51, "−0.3 to 0 eV": 0.38, "0 to 0.3 eV": 0.52, "0 to 1.5 eV": 0.78}, "shares_at_the_fermi_level_percent": {"U 5f": 65, "Co 3d": 17, "B 2p": 9, "U 6d": 7, "the rest": 2}, "states_at_the_fermi_level_per_eV_per_atom_of_its_element": {"U 6d": 0.15, "U 5f": 1.41, "Co 3d": 0.37, "B 2p": 0.05}}, "ground_state": {"method": "r²SCAN", "program": "our DFT code", "energy_above_hull_meV_per_atom": 0, "magnetic_order": "antiferromagnetic"}, "notes_on_the_results": {"notes": ["Within 1.5 eV of the Fermi level the density of states, per eV and atom and averaged over about 0.1 eV, is highest (1.25) at the upper end of that range. Within 1.5 eV of the Fermi level it is lowest (0.28) at −0.40 eV.", "The remaining notes are on the crystal's structure and ground state.", "The ground state's moments on uranium are the spins alone, without the orbital moments that spin–orbit coupling brings. The real moments on uranium, and their order, may be quite different, and in many such metals they vanish.", "Spin–orbit coupling takes the ground state's density of states at the Fermi level from 0.36 to 0.44 per eV per atom."]}, "run_times": {"this_property": ["Our DFT code, r²SCAN single point with density of states (24 atoms, 180 k-points, 1,254-point k-mesh for the density of states, spin-polarised): 6.0 min on 16 vCPUs (AMD EPYC)."]}}